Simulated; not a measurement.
{"formula": "AlBr3", "space_group": "P2_1/c", "property": "relaxed structure and ground state", "method": {"name": "MS2", "program": "VASP 6.6.1", "in_general": "The crystal is relaxed with density functional theory in VASP, a plane-wave PAW code, using MS2, a meta-GGA functional, with spin. DFT starts from a learned potential's guess (PET-MAD or PET-OMat) where that lies near the starting structure, and from the starting structure too where the guess goes far. A few collinear magnetic orders are tried wherever a moment survives, and the relaxation keeps the starting symmetry unless such an order lowers it. All this is at 0 K, for perfectly ordered crystals, without zero-point energy, spin–orbit coupling, a Hubbard U or long-range dispersion forces. VASP gives the energies, forces and stresses, and our own optimiser moves the atoms and the cell, with the stress corrected for the finite cutoff. In our tests, runs on one structure settled in states up to 0.17 eV per atom apart, and volumes were up to 8% too small."}, "caution": "Some of these results are doubtful; see the notes after them.", "values": {"volume_Å3_per_atom": 41.53, "density_g_per_cm3": 2.67, "formation_energy_eV_per_atom": -1.157, "band_gap_eV": 5.03, "least_direct_gap_eV": 5.05, "magnetic_order": "none"}, "structure": {"cell": {"a": 7.468, "b": 10.219, "c": 8.735, "beta": 94.51}, "sites": [["Al", "4e", 0.1941, 0.07, 0.0602], ["Br", "4e", 0.0946, 0.5526, 0.3329], ["Br", "4e", 0.2432, 0.2204, 0.5004], ["Br", "4e", 0.3975, 0.5462, 0.7055]], "relaxed_in": "MS2", "starting_structure": "a measured one from the Crystallography Open Database", "before_relaxation": {"space_group": "P2_1/c", "cell": {"a": 7.525, "b": 7.095, "c": 10.301, "beta": 96.45}, "sites": [["Al", "4e", 0.1975, 0.0918, 0.0508], ["Br", "4e", 0.0815, 0.5686, 0.3537], ["Br", "4e", 0.2499, 0.1075, 0.5096], ["Br", "4e", 0.4007, 0.5847, 0.6676]]}}, "measured": ["The calculation began from the structure of COD 1557154 (Acta Chemica Scandinavica, 1997, doi:10.3891/acta.chem.scand.51-0442)."], "notes_on_the_results": {"notes": ["Relaxed AlBr₃: space group P2_1/c, 16 atoms in the primitive cell, 41.53 Å³ per atom, 2.67 g/cm³", "Neighbours: Al has 4 Br (2 at 2.24, 1 at 2.41 and 1 at 2.42 Å) [AlBr₄ tetrahedron, angles 93 to 121°]. Br1 has 2 Al at 2.41 and 2.42 Å (87° apart). Br2 has 1 Al at 2.24 Å. Br3 has 1 Al at 2.24 Å. The shortest Al–Al distance is 3.33 Å.", "The strongest bonds, judged by their lengths, form separate Al₂Br₆ groups, and the shortest contact between those is Br–Br at 3.96 Å.", "DFT ends in this structure from a learned potential's guess, which lay near the starting structure.", "Formation energy: −1.157 eV per atom, from fcc Al (space group Fm-3m) and solid Br₂ (space group Cmce).", "Magnetism: no moments survive from a start with parallel spins.", "Band gap (MS2): 5.03 eV, indirect, from a point near k = (0.42, 0, 0.13) to Γ. The least direct gap is 5.05 eV, at Γ. Here k is in the reciprocal axes of the conventional cell."], "on_the_method": {"caveats": ["Its layers, chains or molecules are all but unbound in this functional, so its volume probably depends on where the relaxation stopped."]}}, "run_times": {"this_calculation": ["VASP, MS2 single point (16 atoms, 12 k-points, spin-polarised, light settings): 4.2 min on 4 vCPUs (AMD EPYC).", "The learned potential PET-OMat, finite-difference Hessian to precondition DFT's relaxation, 3 runs (16 atoms): 8 to 10 s each on 4 vCPUs (Intel Xeon), summing to 26 s.", "VASP, MS2 relaxation, 3 runs (16 atoms): from 6.4 min (12 k-points, 3 steps) to 56 min (12 k-points, 10 steps) on 16 vCPUs (AMD EPYC), summing to 94 min.", "VASP, MS2 single point with band energies (16 atoms, 16 k-points, bands at 89 k-points): 13 min on 16 vCPUs (AMD EPYC).", "Together these used 29 vCPU-hours."]}}